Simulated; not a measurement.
{"formula": "Ga2O3", "space_group": "C2/m", "property": "a dopant's or impurity's charge states, levels and formation energy", "of": {"defect": "interstitial P"}, "series": ["Guests between the atoms in Ga2O3 (C2/m)", "P between the atoms in different crystals"], "results": {"r²SCAN": {"method": {"name": "r²SCAN supercell at one k-point, searched from several starting structures in PBEsol, with more supplied afterwards, corrected for its size, and set against HSE06's band edges, with the energies of the states that are stable or nearly so from a larger supercell of 160 atoms", "program": "VASP 6.6.1 for the supercells and the alignment of the band edges, and our DFT code for the host's permittivities, gap in HSE06 and competing phases, with our own scripts for the search, the relaxations and the size correction", "known_error": "As it's run here, against 10 measured levels of interstitials (all in Si or Ge), this method was 0.08 eV off on average, or 7% of the gap (18% at worst), where guessing mid-gap is 27% off. Any that it didn't find in the gap (2) count as at its edge. That passed our mark. The tests of the method as it's run here weren't blind: the calculation, and our rules for which values count, were refined after results on those cases had been seen, though nothing was fitted to them. Formation energies were checked only for 8 interstitial 3d metals in Si, and were 0.43 eV (16%) from measured ones on average, and mostly too low.", "formation_energies": "They are VASP's, all lowered by 0.15 eV, which is our DFT code's difference from it on single points at a charge of +5, each with its own elements. That is because VASP's PAW files here are lighter."}, "values": {"host_band_gap_in_HSE06_eV": 4.2, "stable_charges": [5, 3, -1], "further_charges_may_be_stable": true, "transition_levels": [{"charges": "+5/+3", "above_valence_band_eV": 2.31, "below_conduction_band_eV": 1.89}, {"charges": "+3/-1", "above_valence_band_eV": 3.38, "below_conduction_band_eV": 0.82}], "formation_energy_with_fermi_level_at_valence_band_top_eV": {"+5": -9.71, "+3": -5.1, "+1": 1.85, "0": 5.74, "-1": 8.4}, "formation_energy_with_fermi_level_in_mid_gap_eV": 0.77, "growth_for_these_energies": {"favours_the_defect": "most", "chemical_potentials_from_elements_at_0_K_eV": {"P": -0.64}, "in_equilibrium_with": ["solid GaP from the Materials Project", "solid Ga₃O₃(PO₄) from the Materials Project"]}}, "bader_charges": {"method": "Bader's partition of r²SCAN's density in our DFT code, on VASP's structures and spins, in units of e. They are usually much smaller than formal charges.", "by_the_cell's_charge": {"+5": {"guest": 3.89, "nearest_neighbours": [{"element": "O", "count": 4, "mean_charge": -1.51, "in_the_perfect_crystal": -1.33}]}, "+3": {"guest": 2.63, "nearest_neighbours": [{"element": "O", "count": 3, "mean_charge": -1.5, "in_the_perfect_crystal": -1.33}]}, "−1": {"guest": 0.21, "nearest_neighbours": [{"element": "O", "count": 1, "mean_charge": -1.52, "in_the_perfect_crystal": -1.33}]}}}, "second_code": {"method": "Our DFT code repeated the stable states in r²SCAN as single points on VASP's structures and spins, with its own PAW files and its own energies of the elements. It then searched each for a lower electronic state, with the spin free and the atoms held. The structures, the band edges, any change in a larger supercell and any hydrogen-like estimate are taken from the first calculation, so those aren't checked.", "levels_above_valence_band": {"(+5/+3)": {"VASP_eV": 2.31, "dft_eV": 2.28, "difference_as_percent_of_the_gap": -0.5}}, "formation_energy_from_the_elements_in_mid_gap": {"VASP_eV": 0.28, "dft_eV": 0.14, "difference_as_percent": -51.8}, "search_by_charge": {"+5": "It found no state more than 0.05 eV lower.", "+3": "It found no state more than 0.05 eV lower.", "−1": "It found no state more than 0.05 eV lower."}}}, "HSE06": {"method": {"name": "HSE06 supercell at one k-point, with the atoms relaxed from where r²SCAN left them after a search in PBEsol, and from the structures that were supplied afterwards, and corrected for its size, with r²SCAN's changes of energy in a larger supercell of 160 atoms", "program": "Our DFT code, after the semilocal runs in VASP 6.6.1, with our own scripts for the search, the relaxations and the size correction", "known_error": "As it's run here, against 9 measured levels of interstitials (all in Si or Ge), this method was 0.13 eV off on average, or 12% of the gap (28% at worst), where guessing mid-gap is 26% off. Any that it didn't find in the gap (2) count as at its edge. That missed our pass mark, since it lacked over a fifth of the levels. It gave no value for 1 more. The tests of the method as it's run here weren't blind: the calculation, and our rules for which values count, were refined after results on those cases had been seen, though nothing was fitted to them."}, "values": {"host_band_gap_eV": 4.21, "stable_charges": null, "transition_levels": [{"charges": "+5/+3", "above_valence_band_eV": null, "below_conduction_band_eV": null}, {"charges": "+3/-1", "above_valence_band_eV": null, "below_conduction_band_eV": null}]}}, "DD-RSH-CAM": {"method": {"name": "DD-RSH-CAM supercell at one k-point, with the atoms relaxed from where r²SCAN left them after a search in PBEsol, and from the structures that were supplied afterwards, and corrected for its size, with r²SCAN's changes of energy in a larger supercell of 160 atoms", "program": "Our DFT code, after the semilocal runs in VASP 6.6.1, with our own scripts for the search, the relaxations and the size correction", "known_error": "As it's run here, against 9 measured levels of interstitials (all in Si or Ge), this method was 0.23 eV off on average, or 20% of the gap (54% at worst), and mostly too high, where guessing mid-gap is 26% off. Any that it didn't find in the gap (2) count as at its edge. That missed our pass mark, since it lacked over a fifth of the levels. It gave no value for 1 more. The tests of the method as it's run here weren't blind: the calculation, and our rules for which values count, were refined after results on those cases had been seen, though nothing was fitted to them."}, "values": {"host_band_gap_eV": 5.72, "stable_charges": null, "transition_levels": [{"charges": "+5/+3", "above_valence_band_eV": 3.34, "below_conduction_band_eV": 2.39}, {"charges": "+3/-1", "above_valence_band_eV": null, "below_conduction_band_eV": null}]}}}, "agreement": "This defect has no settled list of stable charges in HSE06 or DD-RSH-CAM, so the functionals aren't compared on those, or on whether it has donor or acceptor levels. The one level that can be compared is (+5/+3): r²SCAN and DD-RSH-CAM put it 55% and 58% of the way up their gaps, and differ by 3% of the gap. Levels that aren't settled in HSE06 and DD-RSH-CAM are left out of this comparison, and may differ more. These results aren't independent: they share the structures that were supplied, the hybrids otherwise start from r²SCAN's structures and spins, or from each other's, and try no other charge, and r²SCAN takes HSE06's band edges.", "formation_energy_from_the_elements_in_mid_gap": {"about": "The guest comes from its element at 0 K, and any atom that it replaces returns to its own, so no compound limits their chemical potentials. The Fermi level is in the middle of HSE06's gap, and each method has its own lowest charge there. The elements have r²SCAN's structures and magnetic orders in each method, but for weak moments and moves worth under 0.05 eV, and any change that r²SCAN found in a larger supercell is added in each. Unless it's noted otherwise, the r²SCAN and rev-vdW-DF2 values are VASP's, shifted by our DFT code's difference from it on single points in r²SCAN. The HSE06 value comes from the same code and supercells as its levels, with no dispersion forces. The rev-vdW-DF2 value comes from single points in VASP on r²SCAN's structures and spins, at each charge within 0.5 eV of the lowest in r²SCAN. HSE06's and rev-vdW-DF2's formation energies haven't been checked against measurements.", "r²SCAN": {"program": "VASP, shifted towards our DFT code", "charge": 5, "energy_eV": 0.14}, "HSE06": {"no_value": "It isn't settled in this method."}, "rev-vdW-DF2": {"program": "VASP, shifted towards our DFT code", "charge": 5, "energy_eV": 0.33}, "agreement": {"on_the_sign": "they agree", "spread_eV": 0.19, "spread_as_percent_of_the_mean_size": 81}}, "explaining_quantities": {"about": "These are for the first supercell, and the charges that came out stable, except those whose energy is only an estimate. Each functional relaxes from the last one's structure, and stops once it's predicted to gain under 8 meV more (16 in r²SCAN, after its first step), so distances may be a few hundredths of an Å off its own minimum, or still the last one's. One k-point can split bonds that should be equal, by as much as 6% for a soft centre in a narrow gap, and so a splitting of that size doesn't show a real distortion. A guest's move off its site may be false too. Orbitals are Kohn–Sham ones at the supercell's one k-point, which misses the band edges, and count from that functional's own valence-band top with no correction for the cell's charge, so they aren't transition levels. The nearest atoms needn't all be bonded.", "host_band_edges_on_r²SCAN's_structure_with_the_mean_potentials_aligned": {"r²SCAN": {"valence_band_top_eV": 0.0, "conduction_band_bottom_eV": 3.0}, "HSE06": {"valence_band_top_eV": -0.86, "conduction_band_bottom_eV": 3.34}}, "host_static_permittivity_in_r²SCAN_principal_values": [10.1, 10.5, 12.4], "r²SCAN": {"moments_and_shares": "within VASP's atomic spheres", "by_charge": {"+5": {"nearest_atoms_Å": {"O": [1.52, 1.55, 1.55, 1.56]}, "largest_move_of_a_host_atom_Å": 1.35, "the_cell's_moment_μB": 0, "highest_filled_orbital": {"eV": -0.1, "percent_on_the_guest": 0}, "lowest_empty_orbital": {"eV": 3.53, "percent_on_the_guest": 1}}, "+3": {"no_atom_moved_in_this_functional": true, "nearest_atoms_Å": {"O": [1.56, 1.56, 1.58], "Ga": [2.18]}, "largest_move_of_a_host_atom_Å": 1.23, "the_cell's_moment_μB": 0, "highest_filled_orbital": {"eV": 0.59, "percent_on_the_guest": 17}, "lowest_empty_orbital": {"eV": 3.76, "percent_on_the_guest": 1}}, "-1": {"nearest_atoms_Å": {"O": [1.56], "Ga": [2.21, 2.23, 2.24]}, "largest_move_of_a_host_atom_Å": 1.69, "the_cell's_moment_μB": 0, "highest_filled_orbital": {"eV": 1.45, "percent_on_the_guest": 24}, "lowest_empty_orbital": {"eV": 4.04, "percent_on_the_guest": 1}}}}, "HSE06": {"moments_and_shares": "Hirshfeld's and Voronoi's, in our DFT code", "by_charge": {"+5": {"is_settled": false, "nearest_atoms_Å": {"O": [1.53, 1.55, 1.55, 1.55]}, "largest_move_of_a_host_atom_Å": 1.3, "the_cell's_moment_μB": 0, "highest_filled_orbital": {"eV": -0.11, "percent_on_the_guest": 0}, "lowest_empty_orbital": {"eV": 4.78, "percent_on_the_guest": 1}}, "+3": {"is_settled": false, "nearest_atoms_Å": {"O": [1.56, 1.56, 1.57], "Ga": [2.19]}, "largest_move_of_a_host_atom_Å": 1.22, "the_cell's_moment_μB": 0, "highest_filled_orbital": {"eV": 0.89, "percent_on_the_guest": 25}, "lowest_empty_orbital": {"eV": 5.0, "percent_on_the_guest": 1}}, "-1": {"is_settled": false, "nearest_atoms_Å": {"O": [1.56], "Ga": [2.19, 2.23, 2.23]}, "largest_move_of_a_host_atom_Å": 1.69, "the_cell's_moment_μB": 0, "highest_filled_orbital": {"eV": 1.7, "percent_on_the_guest": 34}, "lowest_empty_orbital": {"eV": 5.25, "percent_on_the_guest": 2}}}}, "DD-RSH-CAM": {"moments_and_shares": "Hirshfeld's and Voronoi's, in our DFT code", "by_charge": {"+5": {"is_settled": false, "nearest_atoms_Å": {"O": [1.52, 1.54, 1.54, 1.54]}, "largest_move_of_a_host_atom_Å": 1.28, "the_cell's_moment_μB": 0, "highest_filled_orbital": {"eV": -0.11, "percent_on_the_guest": 0}, "lowest_empty_orbital": {"eV": 6.33, "percent_on_the_guest": 1}}, "+3": {"is_settled": false, "nearest_atoms_Å": {"O": [1.54, 1.54, 1.55], "Ga": [2.19]}, "largest_move_of_a_host_atom_Å": 1.19, "the_cell's_moment_μB": 0, "highest_filled_orbital": {"eV": 1.14, "percent_on_the_guest": 27}, "lowest_empty_orbital": {"eV": 6.57, "percent_on_the_guest": 1}}, "-1": {"is_settled": false, "nearest_atoms_Å": {"O": [1.56], "Ga": [2.21, 2.25, 2.26]}, "largest_move_of_a_host_atom_Å": 1.74, "the_cell's_moment_μB": 0, "highest_filled_orbital": {"eV": 2.15, "percent_on_the_guest": 38}, "lowest_empty_orbital": {"eV": 6.81, "percent_on_the_guest": 2}}}}}, "structure": {"host": {"relaxed_in": "r²SCAN", "relaxed_by": "our DFT code", "cell": {"a": 12.256, "b": 3.04, "c": 5.809, "beta": 103.81}, "sites": [["Ga", "4i", 0.0905, 0, 0.2948], ["Ga", "4i", 0.3413, 0, 0.1856], ["O", "4i", 0.1642, 0, 0.6091], ["O", "4i", 0.1733, 0, 0.0635], ["O", "4i", 0.4963, 0, 0.7562]], "starting_structure": "a measured one from the Crystallography Open Database"}, "defect_in_r²SCAN": {"supercell_vectors_Å": [[7.517, 1.52, -5.638], [-6.128, 7.599, -0.002], [4.74, 7.599, 5.643]], "the_16_nearest_atoms_from_the_guest_by_charge_Å": {"+5": [["O", -1.09, 0.0, 1.06], ["O", -0.54, 0.01, -1.45], ["O", 0.9, 1.26, 0.13], ["O", 0.9, -1.26, 0.13], ["Ga", 1.67, -1.51, 1.9], ["Ga", 1.65, 1.54, 1.9], ["Ga", -2.47, 0.02, -1.69], ["Ga", 2.37, 0.01, -1.93], ["Ga", -1.65, 1.59, 2.39], ["O", -2.91, -1.48, -0.72], ["O", 2.63, 0.02, 2.09], ["Ga", -1.68, -1.59, 2.46], ["O", -2.92, 1.55, -0.77], ["O", 0.24, -1.54, 3.05], ["O", 0.24, 1.49, 3.08], ["O", 1.67, -1.57, -2.59]], "+3": [["O", 0.05, 1.34, 0.8], ["O", 0.05, -1.33, 0.82], ["O", -1.29, 0.0, -0.9], ["Ga", 1.64, -0.02, -1.44], ["O", 0.93, 1.67, -2.13], ["Ga", -2.89, 0.02, 0.13], ["O", 0.96, -1.68, -2.17], ["O", -2.26, -0.01, 1.83], ["O", 2.92, -0.01, -0.13], ["Ga", 0.88, -1.48, 2.52], ["Ga", 0.88, 1.54, 2.49], ["O", 1.89, 0.03, 2.61], ["Ga", 0.79, -3.11, -0.76], ["Ga", 0.76, 3.17, -0.75], ["Ga", -0.99, 1.64, -2.77], ["Ga", -1.0, -1.62, -2.81]], "-1": [["O", 1.55, 0.01, 0.17], ["Ga", -0.72, 0.0, -2.09], ["Ga", -0.57, 1.68, 1.35], ["Ga", -0.56, -1.69, 1.36], ["O", -0.67, 0.01, 2.73], ["O", 1.42, -1.63, 2.04], ["O", 1.43, 1.64, 2.04], ["O", -2.44, -1.55, 0.88], ["O", -2.46, 1.57, 0.87], ["Ga", 2.7, -1.45, 0.6], ["O", -1.65, -1.58, -2.12], ["O", -1.66, 1.57, -2.14], ["Ga", 2.7, 1.48, 0.6], ["O", -0.13, 3.14, 0.06], ["O", -0.12, -3.14, 0.08], ["O", 2.45, -1.62, -1.27]]}}}, "notes": {"on all the methods": ["Charges from +5 to −3 were calculated, in a supercell of 80 atoms whose images lie 9.5 Å apart. There, at one mean-value k-point, away from Γ, VASP relaxed 132 defect structures with PBEsol, and then, with r²SCAN, the best at each charge that the defect held. A relaxation stops, often at its first step in the second functional, once it is predicted to gain under 4 meV more in the first or 8 meV in the second (16 after its first step), and that gain is counted. One that runs out of steps may have up to 50 meV left. The size correction (after Kumagai and Oba) uses a static permittivity of 10.1 to 12.5 by axis. Of the structures in PBEsol, 48 began from random places, at charges of +5, +3, +1 and −1, and three of these came to no usable end. Where PBEsol left other forms near the best there, the lowest few were relaxed in r²SCAN too. Last, 18 in PBEsol began from the best structure of a nearby charge. That stage found no clearly lower state that is counted. Since the first supercell's size can decide between close structures, two more of them, at a charge of +3, were relaxed in r²SCAN in a larger one too. No clearly lower state came of that. After all that, one more structure was supplied, since other runs of ours suggested a lower state or a further stable charge. At +3 there was one that we had reached by relaxations, at this charge or others, from a structure that a separate search of ours by DFT had found for the same defect in another supercell. That one was relaxed in r²SCAN in the first supercell and, if it was sound there, in the larger one, which decides. That lowered r²SCAN's own state by 0.68 eV at +3. Each form that we had reached so was also tried in PBEsol at any nearby charge where it seemed promising, and only the best were supplied.", "But for what was supplied, only its likeliest places and some random ones were calculated, so a lower one may have been missed.", "A guest that takes a host atom's site, and leaves that atom between the others, can count as this defect too, but the search often misses such forms. The values aren't compared with those of the two as separate defects, which may cost less.", "At a charge of −1 it has in effect taken one O's site in the first supercell, so the atom without a site is the host's.", "Only the nearest neighbours are listed, so longer bonds may be left out.", "Every value leaves out spin–orbit coupling, which in r²SCAN hardly changes the host's gap.", "The host was relaxed with its symmetry kept. On a coarser k-mesh that both codes took, VASP's gap with the supercell's PAW files differs from our DFT code's in HSE06 by −0.022 eV (−0.5%), and in DD-RSH-CAM by −0.020 eV (−0.4%).", "DD-RSH-CAM's share of exact exchange comes from the electronic permittivity in r²SCAN, and wasn't made self-consistent. Fitted to the screening in the random-phase approximation on r²SCAN's bands, its inverse range is 1.48 Å⁻¹.", "The search can still miss a lower structure. In 91 settled defects of a random sample, twelve further random starting structures at each charge that they held lowered the least energy at some Fermi level by over 0.1 eV in 11, in r²SCAN's first supercell. The median of those falls was 0.4 eV (17% of the gap), and the largest 1.9 eV. Counting unstable charges too, 27 of 424 states fell by over 0.1 eV. This record's values include no such further random structures.", "To scale any error here, 0.1 eV is 2.4% of this crystal's gap in HSE06. The tests and other runs of ours that the methods' notes cite mostly used earlier builds of the programs."], "on r²SCAN": ["Aligned by the mean electrostatic potential, HSE06's valence-band top lies 0.86 eV below r²SCAN's, and its conduction-band bottom 0.34 eV above r²SCAN's, whose gap is 3.00 eV with the supercell's settings. Unless it is said below, a deep level stays put while those edges move, so its depth changes by that edge's shift.", "With r²SCAN, VASP also relaxed the states that are stable or nearly so in a larger supercell, of 160 atoms whose images lie 12.2 Å apart, and corrected them likewise. That changed their energies by +0.01 eV at +5, +0.07 eV at +4, −0.12 eV at +3, +0.12 eV at +2, −0.12 eV at +1, −0.05 eV at 0 and −0.06 eV at −1. The results include those changes, while the structures are the first cell's. Any other charge takes the change of the nearest one that was repeated. Counting from the valence-band top, the first cell alone gave (+5/+3) at 2.37 eV; (+3/−1) unsettled at 3.36 eV.", "The level (+5/+3) takes more than one electron at once (negative U), and there the charge +4 lies 1.32 eV higher. The level (+3/−1) is where those two charges cross, but the charge +2 may be stable between them, since no state was found that holds its electron, but with a calculated band mass of 0.26 free-electron masses that would be bound too tightly for a hydrogen-like model. Whatever that state's energy, the charges +3 and +1 cross 3.48 eV above the valence-band top and 0.72 eV below the conduction-band bottom. The charge of −1 may not be stable at all, since the state at a charge of +2 may lie lower.", "At a charge of −1, it has 1 O at 1.56 Å, and one O atom has moved 1.7 Å away from it. At a charge of +3, it has 3 O at 1.57 Å, and one Ga atom has moved 1.2 Å away from it. At a charge of +5, it has 4 O at 1.52 to 1.56 Å, and 2 Ga atoms have moved 1.2 to 1.3 Å away from it.", "At a charge of +1 it or the atoms near it can rearrange, but the best such structure that was found misses being stable by 0.20 eV where it comes nearest: it has 2 O at 1.55 to 1.64 Å, and one O atom has moved 1.1 Å off its site.", "From its element at 0 K, whatever else that would form, it costs 0.64 eV less.", "At a charge of +5 the correction for the cell's size is 5.0 eV. It takes the charge as a point, and hasn't been tested here at so high a charge, so what rests on that state is less sure than usual.", "These further numbers aren't settled. By r²SCAN's own states, at +5, +4, +3, +2, +1, 0, −1, −2 and −3, (+3/−1) lies 0.82 eV below the conduction-band bottom, and (+3/+2) lies 0.52 eV inside the conduction band.", "With the Fermi level at the valence-band top, the formation energy is −6.09 eV at a charge of +4, 16.55 eV at −2 and 20.62 eV at −3. By these runs those charges are never stable, and in a larger cell the defect may not keep −2 and −3.", "O₂ is taken as no richer than at 1000 K and 1 bar, and all else is at 0 K. With the Fermi level less than 1.94 eV above the valence-band top its energy is below zero, so it would form until it had pushed the Fermi level back.", "The size correction reaches 5.0 eV in the first supercell, so the energy at a charge of +5 and +3 is less sure. HSE06 often makes so wide a gap too narrow, by a few tenths of an eV or, in the widest, by over 2 eV, so levels may lie further from one edge or both than is given, and one just inside the true gap may be missed. The edges' error also passes into the formation energies of charged states, and of those with a shallow or localised carrier.", "The chemical potentials rest on energies at 0 K in r²SCAN, by our DFT code, of the elements, the host and any competing phases, each relaxed within its symmetry and searched for lower magnetic states in small cells. Those phases were picked from lists of known and predicted crystals by earlier calculations and learned potentials' estimates, so one may have been missed. Unmeasured cells that seem to be only the host with a little of the guest weren't counted."], "on HSE06": ["Our DFT code then relaxed the perfect cell and ten of the defect's structures in HSE06, on the same lattice. The perfect cell's atoms moved by up to 0.02 Å, which gained 0.03 eV, and the defect's structures were given the same moves beforehand. The valence-band top and the gap of 4.21 eV are HSE06's by our DFT code for the crystal's own cell, whose atoms were relaxed likewise, but on a k-mesh and with its symmetry kept. That widened the gap by 0.01 eV.", "At each structure's end our DFT code searched for a lower electronic state, with the net spin free. The atoms were held in that search, so it can miss a state that is lower only once they have moved. For the states that count it found none more than 0.03 eV lower.", "Last, this hybrid relaxed the defect straight from each supplied structure. At +3 that gave the state that counts, whose gain on relaxing is from there.", "With r²SCAN, VASP also relaxed the states that are stable or nearly so in a larger supercell, of 160 atoms whose images lie 12.2 Å apart, and corrected them likewise. That changed their energies by +0.01 eV at +5, +0.07 eV at +4, −0.12 eV at +3, +0.12 eV at +2, −0.12 eV at +1, −0.05 eV at 0 and −0.06 eV at −1. HSE06 wasn't run in that cell, and its energies at those charges are given the same changes. Any other charge takes the change of the nearest one that was repeated.", "As the Fermi level rises through the gap, the defect's charge seems to go from +5 to +3, then −1. (+5/+3) isn't settled: at a charge of +4, no state was found that holds its electron, but with a calculated band mass of 0.26 free-electron masses that would be bound too tightly for a hydrogen-like model. Whatever that state's energy, the charges +5 and +3 cross 2.31 eV above the valence-band top and 1.89 eV below the conduction-band bottom. The charge of +3 may not be stable at all, since the state at a charge of +4 may lie lower. (+3/−1) isn't settled: at a charge of +2, no state was found that holds its electron, but with a calculated band mass of 0.26 free-electron masses that would be bound too tightly for a hydrogen-like model. Whatever that state's energy, the charges +3 and +1 cross 3.61 eV above the valence-band top and 0.60 eV below the conduction-band bottom. The charge of −1 may not be stable at all, since the state at a charge of +2 may lie lower.", "Counting from the valence-band top, the study from r²SCAN's energies, in HSE06's gap of 4.20 eV on r²SCAN's structure, has (+5/+3) at 2.31 eV; (+3/−1) unsettled at 3.38 eV.", "At a charge of −1, it has 1 O at 1.56 Å, and one O atom has moved 1.7 Å away from it. At a charge of +3, it has 3 O at 1.56 Å, and one Ga atom has moved 1.2 Å away from it. At a charge of +5, it has 4 O at 1.53 to 1.55 Å, and 2 Ga atoms have moved 1.2 to 1.3 Å away from it.", "At a charge of +1 it can rearrange, but the best such structure that was found misses being stable by 0.26 eV where it comes nearest: it has 2 O at 1.56 to 1.64 Å, and one O atom has moved 1.1 Å off its site.", "In HSE06 some of the charge is in a band at a charge of +4, so that state is left out.", "The defect's own relaxation in HSE06 gained 0.11 eV at +5, 0.03 eV at +3, 0.07 eV at +2, 0.05 eV at +1, 0.02 eV at 0, 0.02 eV at −1, 0.08 eV at −2 and 0.09 eV at −3.", "At a charge of +5 the correction for the cell's size is 3.7 eV. It takes the charge as a point, and hasn't been tested here at so high a charge, so what rests on that state is less sure than usual.", "These further numbers aren't settled. A state at a charge of +4 isn't counted, since some of the charge is in a band. If it is counted, then by HSE06's own states, at +5, +4, +3, +2, +1, 0, −1, −2 and −3, (+3/−1) lies 0.73 eV below the conduction-band bottom, the metastable (+5/+4) lies 0.67 eV below the conduction-band bottom and (+3/+2) lies 0.88 eV inside the conduction band. The energy of so spread an electron depends on the cell. At its one k-point, the perfect crystal's lowest empty level lies 0.87 eV above the conduction-band bottom, and the electron gains up to 0.16 eV by exchange with itself.", "HSE06 often makes so wide a gap too narrow, by a few tenths of an eV or, in the widest, by over 2 eV, so levels may lie further from one edge or both than is given, and one just inside the true gap may be missed."], "on DD-RSH-CAM": ["Our DFT code then relaxed the perfect cell and ten of the defect's structures in DD-RSH-CAM, on the same lattice. The perfect cell's atoms moved by up to 0.06 Å, which gained 0.18 eV, and the defect's structures were given the same moves beforehand. The valence-band top and the gap of 5.72 eV are DD-RSH-CAM's by our DFT code for the crystal's own cell, whose atoms were relaxed likewise, but on a k-mesh and with its symmetry kept. That widened the gap by 0.04 eV. DD-RSH-CAM's share of exact exchange falls from 100% at short range to 26% at long range, which is the inverse of the crystal's electronic permittivity, and is half way between at 0.3 Å.", "At each structure's end our DFT code searched for a lower electronic state, with the net spin free. The atoms were held in that search, so it can miss a state that is lower only once they have moved. For the states that count it found none more than 0.03 eV lower.", "Last, this hybrid relaxed the defect straight from each supplied structure. At +3 that gave the state that counts, whose gain on relaxing is from there.", "With r²SCAN, VASP also relaxed the states that are stable or nearly so in a larger supercell, of 160 atoms whose images lie 12.2 Å apart, and corrected them likewise. That changed their energies by +0.01 eV at +5, +0.07 eV at +4, −0.12 eV at +3, +0.12 eV at +2, −0.12 eV at +1, −0.05 eV at 0 and −0.06 eV at −1. DD-RSH-CAM wasn't run in that cell, and its energies at those charges are given the same changes. Any other charge takes the change of the nearest one that was repeated.", "As the Fermi level rises through the gap, the defect's charge seems to go from +5 to +3, then −1. (+5/+3) lies 3.34 eV above the valence-band top and 2.39 eV below the conduction-band bottom. It takes more than one electron at once (negative U), and there the charge +4 lies 1.39 eV higher. (+3/−1) isn't settled: at a charge of +2, no state was found that holds its electron, but with a calculated band mass of 0.26 free-electron masses that would be bound too tightly for a hydrogen-like model. Whatever that state's energy, the charges +3 and +1 cross 4.83 eV above the valence-band top and 0.90 eV below the conduction-band bottom. The charge of −1 may not be stable at all, since the state at a charge of +2 may lie lower.", "Counting from the valence-band top, the study from r²SCAN's energies, in HSE06's gap of 4.2 eV, has (+5/+3) at 2.31 eV; (+3/−1) unsettled at 3.38 eV. That puts (+5/+3) 1.89 eV below HSE06's conduction-band bottom.", "At a charge of −1, it has 1 O at 1.56 Å, and one O atom has moved 1.7 Å away from it. At a charge of +3, it has 3 O at 1.54 Å, and one Ga atom has moved 1.2 Å away from it. At a charge of +5, it has 4 O at 1.54 Å, and 2 Ga atoms have moved 1.2 to 1.3 Å away from it.", "At a charge of +1 it can rearrange, but the best such structure that was found misses being stable by 0.41 eV where it comes nearest: it has 2 O at 1.54 to 1.62 Å, and one O atom has moved 1.2 Å off its site.", "The defect's own relaxation in DD-RSH-CAM gained 0.43 eV at +5, 0.42 eV at +4, 0.14 eV at +3, 0.27 eV at +2, 0.19 eV at +1, 0.11 eV at 0, 0.12 eV at −1, 0.20 eV at −2 and 0.27 eV at −3.", "At a charge of +5 the correction for the cell's size is 3.8 eV. It takes the charge as a point, and hasn't been tested here at so high a charge, so what rests on that state is less sure than usual.", "These further numbers aren't settled. By DD-RSH-CAM's own states, at +5, +4, +3, +2, +1, 0, −1, −2 and −3, (+3/−1) lies 1.10 eV below the conduction-band bottom, and (+3/+2) lies 0.80 eV inside the conduction band.", "In our tests on oxides of Zn, Cd or main-group metals, DD-RSH-CAM's gap was usually wider than the measured one, in nine of them by 0.7 eV on average. So this gap may be too wide, and levels may lie nearer one edge or both than is given."]}, "run_times": ["HSE06 single point, with a search for lower states, in our DFT code (80 atoms): 228 s on 8 vCPUs (AMD EPYC).", "HSE06 relaxation, with a search for lower states, in our DFT code, 5 runs (80 to 81 atoms): 163 to 1,567 s each on 8 vCPUs (AMD EPYC, Intel Xeon).", "HSE06 band edges of the host in our DFT code (10 atoms): 18 s on 16 vCPUs (AMD EPYC).", "HSE06 relaxation of the host's own cell in our DFT code (10 atoms): 97 s on 8 vCPUs (Intel Xeon).", "HSE06 band edges of the host in our DFT code (10 atoms): 29 s on 8 vCPUs (AMD EPYC).", "HSE06 relaxation, with a search for lower states, in our DFT code, 3 runs (81 atoms): 14 to 25 s each on one H200.", "HSE06 relaxation, with a search for lower states, in our DFT code, 3 runs (81 atoms): 15 to 25 s each on one H100.", "DD-RSH-CAM single point, with a search for lower states, in our DFT code (80 atoms): 378 s on 8 vCPUs (AMD EPYC).", "DD-RSH-CAM relaxation, with a search for lower states, in our DFT code, 4 runs (80 to 81 atoms): 300 to 2,476 s each on 8 vCPUs (AMD EPYC, Intel Xeon).", "DD-RSH-CAM band edges of the host in our DFT code (10 atoms): 24 s on 16 vCPUs (AMD EPYC).", "DD-RSH-CAM relaxation of the host's own cell in our DFT code (10 atoms): 240 s on 8 vCPUs (Intel Xeon).", "DD-RSH-CAM band edges of the host in our DFT code (10 atoms): 210 s on 8 vCPUs (Intel Xeon).", "DD-RSH-CAM relaxation, with a search for lower states, in our DFT code, 4 runs (81 atoms): 23 to 38 s each on one H100.", "DD-RSH-CAM relaxation, with a search for lower states, in our DFT code, 3 runs (81 atoms): 25 to 51 s each on one H200.", "HSE06 single point of a reference in our DFT code (4 atoms): 20 s on 8 vCPUs (AMD EPYC).", "r²SCAN single point, with a search for lower states, in our DFT code, 4 runs (80 to 81 atoms): 46 to 62 s each on 8 vCPUs (AMD EPYC, AMD EPYC 9755, Intel Xeon).", "r²SCAN single point of a reference in our DFT code (4 atoms): 3 s on 8 vCPUs (AMD EPYC)."]}